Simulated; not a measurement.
{"formula": "InGeS3", "space_group": "P-31m", "property": "Seebeck coefficient against doping and temperature", "of": {"carriers": "holes"}, "method": {"name": "Boltzmann equation at a constant relaxation time, on r²SCAN's bands with spin–orbit coupling and without rVV10", "program": "The DFT code and BoltzTraP2 26.3.1"}, "notes": ["BoltzTraP2 interpolated the bands from 188 k-points that symmetry leaves distinct, and misses further points near the edges by about 2 meV.", "Each mass is that of one parabolic band with as many holes and the same conductivity or Seebeck coefficient.", "The values without an axis are for grains of all orientations side by side.", "While one sign of carrier conducts, the coefficient depends on how the relaxation time changes with energy, and not on its length. The second set of values has scattering in proportion to the density of states, which in doped crystals missed measurements by more, nearly always falling short, and sometimes had the wrong sign.", "The highest power factor is sought among the dopings of 10¹⁷ to 10²¹ per cm³ that give the coefficient the carriers' own sign, and leave the Fermi level within 0.5 eV of the gap.", "Doping only moves the Fermi level in the static crystal's bands, which is crude at 10²¹ per cm³. Phonon drag and polarons are left out, and whether the crystal can be so doped or so heated isn't calculated.", "The remaining notes are on the crystal's structure and ground state.", "The gap in r²SCAN+rVV10 is typically 20 to 30% too narrow, by our tests."], "caution": "Some of these results are doubtful; see the notes after them.", "structure": {"cell": {"a": 6.298, "c": 6.549}, "sites": [["In", "2c", "1/3", "2/3", 0], ["Ge", "2e", 0, 0, 0.1782], ["S", "6k", 0.3433, 0, 0.2581]], "relaxed_in": "r²SCAN+rVV10", "starting_structure": "a calculated one from the Alexandria database"}, "values": {"net_doping_per_cm3": [1e+18, 1e+19, 1e+20, 1e+21], "seebeck_coefficient_microvolt_per_K": {"300 K": [645, 447, 249, 71], "600 K": [708, 509, 311, 118], "900 K": [739, 542, 343, 146]}, "seebeck_coefficient_with_scattering_by_density_of_states_microvolt_per_K": {"300 K": [628, 429, 233, 63], "600 K": [692, 493, 295, 103], "900 K": [694, 524, 326, 128]}, "seebeck_coefficient_by_axis_microvolt_per_K": {"a": {"300 K": [674, 475, 276, 86], "600 K": [733, 535, 336, 137], "900 K": [763, 565, 367, 166]}, "c": {"300 K": [630, 432, 235, 58], "600 K": [690, 491, 293, 99], "900 K": [719, 521, 322, 123]}}, "conductivity_over_relaxation_time_1e18_per_ohm_m_s": {"300 K": [0.023, 0.23, 2.3, 22], "600 K": [0.022, 0.22, 2.2, 20], "900 K": [0.02, 0.2, 2.0, 19]}, "conductivity_over_relaxation_time_by_axis_1e18_per_ohm_m_s": {"a": {"300 K": [0.011, 0.11, 1.2, 15], "600 K": [0.014, 0.14, 1.4, 15], "900 K": [0.014, 0.14, 1.4, 14]}, "c": {"300 K": [0.045, 0.45, 4.4, 35], "600 K": [0.038, 0.38, 3.7, 31], "900 K": [0.032, 0.32, 3.2, 27]}}, "undoped_seebeck_coefficient_microvolt_per_K": {"900 K": -554}, "undoped_seebeck_coefficient_with_scattering_by_density_of_states_microvolt_per_K": {"900 K": -789}, "undoped_seebeck_coefficient_by_axis_microvolt_per_K": {"a": {"900 K": -655}, "c": {"900 K": -313}}, "undoped_conductivity_over_relaxation_time_1e18_per_ohm_m_s": {"900 K": 0.0011}, "undoped_conductivity_over_relaxation_time_by_axis_1e18_per_ohm_m_s": {"a": {"900 K": 0.0011}, "c": {"900 K": 0.00096}}, "undoped_carriers_of_each_sign_per_cm3": {"900 K": 8100000000000000.0}, "fermi_level_below_the_valence_band_top_eV": {"300 K": [-0.14, -0.08, -0.02, 0.1], "600 K": [-0.32, -0.2, -0.08, 0.09], "900 K": [-0.52, -0.34, -0.15, 0.07]}, "conductivity_mass_in_electron_masses": {"300 K": [1.2, 1.2, 1.2, 1.3], "600 K": [1.3, 1.3, 1.3, 1.4], "900 K": [1.4, 1.4, 1.4, 1.5]}, "seebeck_mass_in_electron_masses": {"300 K": [3.2, 3.2, 3.1, 2.4], "600 K": [2.6, 2.6, 2.6, 2.2], "900 K": [2.3, 2.2, 2.2, 1.9]}, "highest_power_factor_over_relaxation_time_1e10_W_per_m_K2_s": {"300 K": 17, "600 K": 32, "900 K": 41}, "doping_at_that_power_factor_per_cm3": {"300 K": 3e+20, "600 K": 5e+20, "900 K": 7e+20}, "seebeck_coefficient_at_that_power_factor_microvolt_per_K": {"300 K": 163, "600 K": 174, "900 K": 181}, "gap_of_these_bands_eV": 1.47}, "ground_state": {"method": "r²SCAN+rVV10", "program": "dft", "energy_above_hull_meV_per_atom": 6, "magnetic_order": "none"}, "notes_on_the_results": {"notes": ["The bands have a gap of 1.47 eV, against a gap of 1.47 eV without spin–orbit coupling.", "Within 0.3 eV of their top, the valence bands have maxima at a point near k = (0.39, 0.22, 0.13) (2 valleys). Here k is in the reciprocal axes of the conventional cell. Valleys with a barrier of under 15 meV between them count as one.", "At 900 K and light doping, the undoped crystal's own electrons and holes shrink the second set's values, which then hang on the gap.", "The undoped values hang on the gap, and the coefficient above all on the assumption that electrons and holes have the same relaxation time. At 900 K they hold only for a perfect crystal, since a real one's defects can outnumber so few carriers. At 900 K the coefficient can be tens of μV/K off, since the sums count no state over 18 kT from the Fermi level. At 300 and 600 K the gap is too wide for the sums to give them.", "The remaining notes are on the crystal's structure and ground state.", "The crystal lies 6 meV per atom above another structure of this formula, one from our own calculations in space group R-3."], "on_the_method": {"known_error": "In our only tests with gaps over 1 eV in r²SCAN, on three oxides and TiCoSb, whose gaps reach 2.2 eV, it fell short of all 14 measured coefficients, typically by a third."}}, "run_times": {"this_property": ["r²SCAN single point, 2 runs (10 atoms): 7 s (4×4×4 k-mesh) and 10 s (192 k-points) on 4 vCPUs (AMD EPYC).", "r²SCAN single point with band energies, 2 runs (10 atoms, 4×4×4 k-mesh): 9 s (bands at 15 k-points) and 14 s (bands at 63 k-points) on 4 vCPUs (AMD EPYC).", "r²SCAN+SOC single point with band energies, 3 runs (10 atoms, 4×4×4 k-mesh): from 10 s (bands at 33 k-points) to 22 s (bands at 120 k-points) on 16 vCPUs (AMD EPYC), summing to 48 s.", "BoltzTraP2, band interpolation and Boltzmann transport (10 atoms, 8 bands, 188 irreducible k-points): 5 s on 4 vCPUs (AMD EPYC).", "BoltzTraP2, band interpolation and search for valleys (10 atoms, 8 bands, 188 irreducible k-points): 2 s on 4 vCPUs (AMD EPYC).", "Together these used 16 vCPU-minutes."]}}